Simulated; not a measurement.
{"formula": "Ba3Si6O12N2", "space_group": "P-3", "property": "electronic permittivity and Born charges", "method": {"name": "HSE06 perturbation theory, with the ions held, on the structure from r²SCAN", "program": "dft", "known_error": "In our tests of HSE06 on 19 crystals without moments, the electronic permittivity was typically 2% from the measured one, and at worst 35% too low."}, "notes": ["The indices and the reflectance, at normal incidence, hold well below the gap and above the vibrations, and the polarisability is by Clausius and Mossotti's relation.", "Tensors have x along a and y in the plane of a and b, and a Born tensor is that of the atom at its site's listed position, with a row for each direction of the field. An element's sites are numbered in the structure's order.", "The structure's stability wasn't tested in HSE06.", "The remaining notes are on the crystal's structure and ground state.", "The gap in r²SCAN is typically 20 to 30% too narrow, by our tests."], "values": {"electronic_permittivity": 2.88, "refractive_index": 1.7, "principal_refractive_indices": [1.698, 1.698, 1.698], "birefringence": 0.0, "reflectance_below_the_gap": 0.067, "electronic_polarisability_Å3_per_formula_unit": 29.2, "electronic_permittivity_tensor": [[2.88, 0, 0], [0, 2.88, 0], [0, 0, 2.88]], "born_charges_e": [{"site": "Ba1", "mean": 2.73, "tensor": [[2.89, 0.1, 0], [-0.1, 2.89, 0], [0, 0, 2.39]]}, {"site": "Ba2", "mean": 2.67, "tensor": [[2.56, -0.03, 0], [0.03, 2.56, 0], [0, 0, 2.88]]}, {"site": "Si", "mean": 3.15, "tensor": [[3.3, 0.05, 0.16], [0.09, 3.19, 0.08], [-0.24, 0.05, 2.96]]}, {"site": "O1", "mean": -1.88, "tensor": [[-2.25, -0.67, -0.56], [-0.65, -1.74, -0.37], [-0.4, -0.34, -1.66]]}, {"site": "O2", "mean": -1.87, "tensor": [[-1.68, -0.1, 0.14], [-0.12, -1.82, 0.17], [0.2, 0.2, -2.1]]}, {"site": "N", "mean": -2.23, "tensor": [[-2.49, 0.02, 0], [-0.02, -2.49, 0], [0, 0, -1.71]]}]}, "structure": {"cell": {"a": 7.521, "c": 6.487}, "sites": [["Ba", "1a", 0, 0, 0], ["Ba", "2d", "1/3", "2/3", 0.102], ["Si", "6g", 0.1713, 0.4068, 0.6103], ["O", "6g", 0.0154, 0.3178, 0.4101], ["O", "6g", 0.0615, 0.3607, 0.8284], ["N", "2d", "1/3", "2/3", 0.5648]], "relaxed_in": "r²SCAN", "starting_structure": "a calculated one from the Materials Project"}, "ground_state": {"method": "r²SCAN", "program": "dft", "energy_above_hull_meV_per_atom": 0, "magnetic_order": "none"}, "run_times": {"this_property": ["HSE06 single point (23 atoms, 9 k-points): 54 s on 16 vCPUs (Intel Xeon).", "HSE06 DFPT permittivity and Born charges with their ground state (23 atoms, 9 k-points): 2.8 min on 16 vCPUs (Intel Xeon).", "Together these used 58 vCPU-minutes."]}}